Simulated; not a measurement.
{"material": "amorphous Sb₃₆Ge₁₀Te₅₄", "nominal_atomic_percent": {"Ge": 10.0, "Sb": 36.0, "Te": 54.0}, "how_its_cells_were_made": "A learned potential (a NEP) cooled 6 melts of about 100 atoms (starting temperature 1200 K) at 2.1 K/ps, under 0.3 GPa, and another, PET-MAD, annealed them. VASP, in r²SCAN+rVV10 without spin, then relaxed each glass's atoms and volume at 0 K. The melts were cooled under a load, which was chosen to bring six trial glasses near their measured densities. So fast a quench leaves more disorder than a real glass has, and the composition may really crystallise or unmix.", "remarks": ["Some of these results are doubtful; see the notes after them."], "cell": "Number 1 of 5. One cell's values scatter about the glass's.", "atoms_in_the_cell": {"Ge": 10, "Sb": 36, "Te": 54}, "structure": {"method": "A learned potential's quench, last relaxed in r²SCAN+rVV10 by our DFT code.", "cubic_cell_side_angstrom": 15.194, "positions_angstrom": {"Ge": [[6.14, 1.78, 1.51], [8.71, 5.16, 3.2], [11.7, 0.18, 13.62], [13.49, 2.57, 4.7], [6.48, 5.39, 5.75], [3.85, 8.03, 6.33], [5.67, 14.87, 10.39], [15.12, 9.54, 11.79], [2.07, 2.18, 11.53], [9.46, 10.81, 4.7]], "Sb": [[3.44, 14.23, 14.65], [11.55, 14.24, 4.78], [15.02, 2.39, 8.33], [11.62, 10.87, 9.51], [0.28, 5.41, 14.48], [10.55, 7.16, 6.16], [3.4, 8.08, 11.3], [9.0, 8.77, 12.97], [1.28, 11.58, 15.08], [11.33, 5.03, 7.94], [7.37, 14.49, 12.5], [1.45, 14.72, 5.27], [0.12, 13.77, 13.4], [11.23, 2.12, 1.58], [4.32, 15.16, 4.9], [12.57, 10.58, 2.48], [1.47, 7.85, 0.4], [1.1, 10.07, 4.39], [5.34, 5.05, 13.13], [7.12, 7.37, 9.28], [6.17, 2.04, 9.2], [15.12, 12.27, 8.08], [4.12, 13.46, 2.16], [2.99, 3.38, 13.83], [13.28, 8.13, 6.11], [2.54, 11.09, 8.59], [6.23, 11.87, 13.16], [11.26, 0.33, 10.98], [0.81, 5.74, 3.84], [11.92, 6.24, 1.51], [7.28, 14.04, 6.58], [11.17, 4.15, 12.94], [3.71, 8.98, 3.77], [7.03, 9.95, 1.64], [11.51, 6.86, 10.14], [9.75, 2.57, 6.04]], "Te": [[9.68, 12.59, 6.8], [6.69, 14.34, 1.47], [12.82, 10.82, 5.31], [13.03, 2.36, 14.44], [13.66, 8.96, 8.78], [13.1, 4.45, 10.94], [9.03, 6.18, 11.53], [6.1, 9.06, 7.07], [1.95, 8.35, 8.14], [5.77, 12.85, 8.71], [1.52, 14.67, 8.08], [0.92, 2.38, 5.56], [10.48, 8.63, 2.03], [3.15, 14.95, 11.25], [3.99, 5.42, 6.45], [12.85, 13.28, 14.6], [10.42, 12.44, 2.64], [3.73, 1.7, 2.77], [14.12, 5.06, 7.34], [2.35, 10.78, 11.93], [12.89, 6.69, 14.07], [0.85, 6.9, 11.66], [15.09, 3.98, 1.88], [13.77, 12.62, 10.54], [12.2, 1.24, 6.82], [13.31, 0.48, 2.84], [4.41, 7.6, 13.98], [8.5, 0.73, 8.28], [8.43, 11.5, 14.85], [0.43, 12.21, 2.55], [6.9, 11.43, 3.99], [9.6, 13.27, 11.31], [11.1, 4.56, 4.23], [7.03, 3.34, 4.18], [14.47, 9.67, 14.5], [9.3, 5.08, 0.65], [4.85, 5.4, 10.43], [2.08, 3.71, 9.42], [7.91, 5.0, 7.89], [1.14, 0.5, 0.05], [3.21, 6.38, 2.49], [14.83, 1.33, 11.52], [5.04, 1.42, 14.19], [9.38, 2.35, 11.47], [4.42, 10.83, 0.91], [11.52, 9.82, 12.16], [7.39, 7.26, 4.18], [7.35, 10.16, 11.12], [4.4, 1.97, 7.04], [9.25, 0.54, 4.06], [9.64, 0.39, 0.01], [3.02, 11.74, 5.77], [14.66, 7.9, 2.52], [9.57, 8.82, 8.3]]}}, "density": {"method": "The volume that VASP's r²SCAN+rVV10 gave after the learned potential's quench.", "known_error": "It was about 4% under the measured density in 32 chalcogenide glasses and films.", "g_per_cm3": 5.68}, "thermal_conductivity": {"method": "Calculated by the harmonic theory of Allen and Feldman, in r²SCAN+rVV10 without spin, by our plane-wave PAW DFT code. That relaxed the cell's atoms again at its volume, to 0.003 eV/Å, and found its force constants by perturbation theory, at 300 eV and Γ. They were interpolated to 4×4×4 wavevectors, with the long-ranged forces of the Born charges. A mode's diffusivity sums its couplings to the others by the heat flux, and we gave that sum's delta function a Gaussian's standard deviation of 0.27 meV, which is four spacings of the lower half of the modes. The modes have Bose–Einstein statistics, and the structure is frozen at every temperature. Anharmonicity, the long free paths of sound waves, any electrons' heat and a film's interfaces are left out.", "known_error": "It usually reads low, and it failed its check on changes. For about 35 chalcogenide glasses and films at room temperature, it gave a median of about 0.75 of the measured value, and 0.6 to 1.15 for eight in ten. Most bulk selenides read about 0.7, as did Ge₂Sb₂Te₅, the best-measured film, while one laboratory's films and two Te-rich glasses mostly read high. It followed the changes among bulk Ge–Ga–Se glasses, but among like tellurides it did worse than assuming none. Other temperatures are unchecked, and many such glasses soften or crystallise below 600 K.", "cautions": ["Some of these results are doubtful; see the notes after them."], "at_300_k_w_per_m_k": 0.144, "along_x_y_and_z_at_300_k_w_per_m_k": [0.129, 0.153, 0.151], "by_temperature_w_per_m_k": {"100 K": 0.137, "150 K": 0.141, "200 K": 0.143, "250 K": 0.144, "300 K": 0.144, "400 K": 0.145, "500 K": 0.145, "600 K": 0.145}, "notes_on_the_results": {"cautions": ["In this cell, some interpolated modes away from Γ are imaginary, and are left out.", "In this cell, halving or doubling the Gaussian changes the value at 300 K by 17%.", "In this cell, halving or doubling the Gaussian changes the value at 100 K by 18%."]}}, "dielectric_response": {"method": "Perturbation theory in r²SCAN+rVV10 by our DFT code, on one shifted k-point, with the ions' part from the harmonic modes at Γ. One soft mode can dominate that part in a cell.", "known_error": "These weren't checked against measurements, and defect levels in a quenched cell's gap can inflate them. In 99 chalcogenide cells the electronic constant was a median 6% above that of a method in VASP, and the static one 9%. In this cell, the program warned that the k-points may be too few for this response.", "electronic_dielectric_constant": 18.4, "static_dielectric_constant": 39.7, "mean_born_charges_e": {"Ge": 2.05, "Sb": 2.49, "Te": -2.04}}, "notes_on_the_results": {"remarks": ["5 of the 6 melts showed Bragg peaks at first, and ended amorphous only when cooled again, faster.", "1 of the 6 melts ended with crystallites or stacked layers, and is left out."]}, "run_times": ["r²SCAN+rVV10 relaxation, perturbation theory with a field and Allen–Feldman sums in our DFT code (100 atoms): 3,069 s on 16 vCPUs (AMD EPYC)."]}